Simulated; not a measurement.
{"formula": "ZrGa3", "space_group": "I4/mmm", "property": "dilute substitutional solute", "of": {"solute": "Ta"}, "method": {"name": "r²SCAN supercell, relaxed in a fixed cell and corrected for its strain", "program": "dft", "known_error": "In pure non-magnetic metals, plain r²SCAN missed 22 measured heats of solution by 0.13 eV on average and up to 0.5, 32 changes of volume by 0.6 Å³ and up to 3.8, with transition metals' the worst, and 18 bindings with a vacancy by 0.07 eV and up to 0.2, and all three heats at saturation were 0.3 to 0.7 eV too high; no compound was checked."}, "notes": ["One atom of Ta took the place of one of Zr or Ga in a supercell of 72 atoms that repeats every 11.9 Å, and the atoms were relaxed in the fixed cell. Each of four unlike sites was calculated.", "An element's sites are numbered in the order in which the structure lists them."], "values": {"replaces": "Zr", "heat_of_solution_from_its_element_eV": -0.42, "chemical_potential_of_the_replaced_atom_for_that_heat_from_its_element_eV": -2.09, "heat_of_solution_at_saturation_eV": 0.42, "change_of_volume_Å3_per_solute_atom": -6.2}, "structure": {"cell": {"a": 3.951, "c": 17.465}, "sites": [["Zr", "4e", 0, 0, 0.1184], ["Ga", "4c", 0, 0.5, 0], ["Ga", "4d", 0, 0.5, 0.25], ["Ga", "4e", 0, 0, 0.3767]], "relaxed_in": "r²SCAN", "starting_structure": "a calculated one from the Materials Project"}, "ground_state": {"method": "r²SCAN", "program": "dft", "energy_above_hull_meV_per_atom": 0, "magnetic_order": "none"}, "notes_on_the_results": {"notes": ["Its heat of solution on Zr is −0.42 eV, counted from bcc Ta (space group Im-3m), so dissolving it gives off heat. That is for the growth of the host that favours the solute most, with a chemical potential, counted from the element at 0 K, of −2.09 eV for Zr, in equilibrium with elemental Ga. The heat would be 0.79 eV on Ga3, 1.09 eV on Ga2 and 1.25 eV on Ga1, in the growth that favours each. So those differences needn't be site preferences. The Ta prefers the site of Zr to that of Ga3 by 1.37 eV where the host is grown poorest in Zr, and the site of Zr to that of Ga3 by 0.73 eV where it is poorest in Ga. At saturation the heat on Zr is 0.42 eV, with chemical potentials, counted from the elements at 0 K, of −0.83 eV for Ta and −2.09 eV for Zr, in equilibrium with elemental Ga and solid Ta₅Ga₁₃ (structure by analogy). That heat depends on how stable solid Ta₅Ga₁₃ really is, for which only a predicted structure was used. The higher the heat at saturation, the less dissolves.", "With the Ta on Zr, relaxing moves the nearest atoms: 12 Ga by 0.03 Å inwards on average. The Ta stays on the site, and as nearest neighbours has 12 Ga at 2.75 to 3.00 Å. By the cell's stress and the host's bulk modulus, each atom of Ta would shrink the crystal by 6.2 Å³, or 36% of a mean atom's volume. The Ta has next to no moment.", "On Ga3 the Ta would change the volume by +4.0 Å³, and has 8 Ga at 2.82 to 2.98 Å and 4 Zr at 2.91 Å. On Ga2 it would change the volume by +5.0 Å³, and has 8 Ga at 2.79 to 2.86 Å and 4 Zr at 3.03 Å. On Ga1 it would change the volume by +7.4 Å³, and has 8 Ga at 2.75 to 2.80 Å and 4 Zr at 2.92 Å.", "No site between the atoms was calculated. Each cell was relaxed again after the Ta had been pushed 0.3 Å off its place, so that no symmetry could hold it. That gained no more than 0.02 eV. A lower form may still have been missed. Zero-point motion and the entropy of vibrations are left out."]}, "run_times": {"this_property": ["Choice of a supercell: 4 s on 16 vCPUs (AMD EPYC).", "r²SCAN single point, 3 runs (8 atoms, 1,125 k-points): 14 to 18 s each on 4 vCPUs (AMD EPYC), summing to 50 s.", "r²SCAN single point, 8 runs (72 atoms): from 38 s (16 k-points, spin-polarised) to 1.7 min (5×5×5 k-mesh) on 16 vCPUs (AMD EPYC), summing to 9.4 min.", "r²SCAN relaxation in a fixed cell, 12 runs (72 atoms, 16 k-points): from 29 s (4 steps) to 2.1 min (6 steps) on 16 vCPUs (AMD EPYC), summing to 12 min.", "Together these used 5.8 vCPU-hours.", "Its runs, timed or not, include those on the perfect crystal, but not any shared ones behind its elements' energies and its competing phases."]}}